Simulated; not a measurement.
{"formula": "W2MoSe6", "space_group": "P-6m2", "property": "Raman spectrum", "method": {"name": "harmonic modes at Γ, from force constants by displacements in r²SCAN+rVV10, and Born charges and Raman tensors by perturbation theory in r²SCAN, with Placzek's formula for a powder's areas at 532 nm and 300 K, off resonance", "program": "The DFT code, with our own scripts for the modes, their symmetries and their areas", "known_error": "In our tests on 40 insulators, half of 110 measured Raman lines were met within 1.4%, and nine in ten within 7%; the line of largest area was the one that is measured strongest in 8 of 10 crystals (whose spectra we took from memory), and no efficiency was set against a measured one."}, "notes": ["Strongest means of largest area. Widths aren't calculated, and a narrow line may stand taller.", "Only a few kinds of bond are examined in naming a mode's motion, so it may also stretch others.", "Polar modes are given at their transverse frequencies, with only the Raman area that is scattered within about 15 cm⁻¹ of those. Their longitudinal and oblique waves scatter at other frequencies, and are left out of the lines, the total and the shares.", "Stability away from Γ wasn't calculated.", "The values leave out spin–orbit coupling.", "The remaining notes are on the crystal's structure and ground state.", "The gap in r²SCAN+rVV10 is typically 20 to 30% too narrow, by our tests."], "caution": "Some of these results are doubtful; see the notes after them.", "values": {"lines_allowed_by_symmetry": 12, "strongest_line_cm-1": 253, "strongest_line_percent_of_area": 55, "strongest_line_efficiency_1e-9_per_cm_per_sr": 1800, "total_efficiency_1e-9_per_cm_per_sr": 3200, "lines": [{"frequency_cm-1": 4, "symmetry": "E″", "area_percent_of_strongest": null, "kinetic_energy_and_motion": "W 54%, Se 46%"}, {"frequency_cm-1": 21, "symmetry": "E′", "area_percent_of_strongest": null, "kinetic_energy_and_motion": "Se 58%, Mo 28%"}, {"frequency_cm-1": 29, "symmetry": "A1′", "area_percent_of_strongest": null, "kinetic_energy_and_motion": "W 54%, Se 46%"}, {"frequency_cm-1": 169, "symmetry": "E″", "area_percent_of_strongest": "<1", "kinetic_energy_and_motion": "Se 100%"}, {"frequency_cm-1": 175, "symmetry": "E″", "area_percent_of_strongest": "<1", "kinetic_energy_and_motion": "Se 100%"}, {"frequency_cm-1": 175, "symmetry": "E′", "area_percent_of_strongest": "<1", "kinetic_energy_and_motion": "Se 100%"}, {"frequency_cm-1": 245, "symmetry": "A1′", "area_percent_of_strongest": 27, "kinetic_energy_and_motion": "Se 100%; stretches Mo–Se"}, {"frequency_cm-1": 248, "symmetry": "E″", "area_percent_of_strongest": "<1", "kinetic_energy_and_motion": "Se 54%, W 46%; stretches W–Se"}, {"frequency_cm-1": 248, "symmetry": "E′", "area_percent_of_strongest": 35, "kinetic_energy_and_motion": "Se 54%, W 46%; stretches W–Se"}, {"frequency_cm-1": 253, "symmetry": "A1′", "area_percent_of_strongest": 100, "kinetic_energy_and_motion": "Se 100%; stretches W–Se"}, {"frequency_cm-1": 287, "symmetry": "E′", "area_percent_of_strongest": 18, "kinetic_energy_and_motion": "Mo 62%, Se 38%; stretches Mo–Se"}, {"frequency_cm-1": 310, "symmetry": "A1′", "area_percent_of_strongest": "<1", "kinetic_energy_and_motion": "Se 54%, W 46%; stretches W–Se"}], "optical_modes_by_where_symmetry_allows_them": {"Raman": "4A1′ + 4E″", "infrared": "4A2″", "Raman and infrared": "4E′"}, "mean_electronic_permittivity": 11.5}, "structure": {"cell": {"a": 3.301, "c": 20.302}, "sites": [["W", "2g", 0, 0, 0.3232], ["Mo", "1c", "1/3", "2/3", 0], ["Se", "2g", 0, 0, 0.0817], ["Se", "2h", "1/3", "2/3", 0.2412], ["Se", "2h", "1/3", "2/3", 0.4052]], "relaxed_in": "r²SCAN+rVV10", "starting_structure": "a calculated one from the Alexandria database"}, "ground_state": {"method": "r²SCAN+rVV10", "program": "dft", "energy_above_hull_meV_per_atom": 11, "magnetic_order": "none"}, "notes_on_the_results": {"notes": ["Its lines under 50 cm⁻¹ aren't counted among the strongest, in the shares or in the efficiencies. They lie close to the laser's own line, and their areas go nearly as the inverse square of an unsure frequency. As calculated, and in percent of the strongest line above 50 cm⁻¹, those areas are 65 at 4, 14 at 21 and 7 at 29 cm⁻¹.", "In the vibration at 253 cm⁻¹, with the largest move of an atom taken as 0.1 Å, the first-order changes of length include +0.02 Å for Mo–Se (2.53 Å long) and +0.06 to +0.07 Å for W–Se (2.53 Å long).", "For the three strongest lines above 50 cm⁻¹, the sites with at least 15% of the kinetic energy are: Se2 (49%) and Se3 (48%) in the A1′ line at 253 cm⁻¹; W (46%), Se3 (27%) and Se2 (27%) in the E′ line at 248 cm⁻¹; Se1 (97%) in the A1′ line at 245 cm⁻¹. An element's sites are numbered in the structure's order.", "With a least direct gap of only 1.36 eV in r²SCAN+rVV10, the Raman strengths are rough, and in our test a gap of 1.2 eV gave ZnO the wrong strongest line. They grow fast as a gap narrows, so any error in the gap shows in them, and a laser of 2.33 eV that is near the real gap, or above it, gives other strengths, by resonance.", "The lowest frequency is too near zero to tell whether the crystal would distort, since for such a vibration a real one under 20 cm⁻¹ can't be told from an imaginary one.", "The remaining notes are on the crystal's structure and ground state.", "In a separate calculation of its elastic constants at 0 K, a strain lowered the structure's energy, so it came out mechanically unstable. These values are for it undistorted.", "The crystal lies 11 meV per atom above another structure of this formula, one from our own calculations in space group Cmcm."]}, "run_times": {"this_property": ["r²SCAN+rVV10 finite-difference Γ-point phonons with their ground state (9 atoms, 200 k-points): 59 s on 16 vCPUs (AMD EPYC).", "r²SCAN DFPT permittivity and Born charges with their ground state (9 atoms, 200 k-points, further k-points of its own for the field's response): 32 s on 16 vCPUs (AMD EPYC).", "r²SCAN DFPT Raman tensors and χ⁽²⁾ with their ground state (9 atoms, 98 k-points, 588-point k-mesh for the density and further k-points of its own for the field's response): 2.2 min on 16 vCPUs (AMD EPYC).", "Together these used 60 vCPU-minutes."]}}